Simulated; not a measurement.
{"series": "A free film of a compound in the phase rutile (P4₂/mnm) with (100) faces, 6 layers of cations thick, with its lattice free, bare", "what_changes": "the compound", "about": "These values are gathered from the members' own records, and the series may have further members that aren't given here. A pair of members is compared in the methods that have both. The methods disagree on it if two put it in opposite orders, each by more than any stated margin, and it's otherwise too close to tell if one is within that margin. Signs are counted likewise. A percentage is null where the mean size is within the margin. Agreement between methods doesn't show that they're right.", "quantities": [{"quantity": "the mean surface energy of its two faces, in J/m²", "methods_and_checks": ["Single points, in VASP unless another code is named, on r²SCAN+rVV10 structures that the learned potential PET-MAD searched, at 0 K with static nuclei. One-shot HSE06 is HSE06's energy and levels on r²SCAN+rVV10's orbitals, without self-consistency. r²SCAN+rVV10's bare surface energies, as means over Wulff shapes, against 17 measured on oxides, nearly all by calorimetry on powders: 28% off on average (our mark is 25%), and 7 are too large in size; the changes between them are 79% off (mark 50%), and 37 of 49 go the right way. This missed our marks. The measurements disagree too: monoclinic ZrO2 has 3.45 J/m² by its heat of solution (Radha et al., 2009), and 1.93 by that of adsorbing water (Drazin and Castro, 2015). r²SCAN+rVV10's shifts of the outer atoms, against 18 from diffraction on TiO2, Al2O3, MgO and ZnO: 64% off on average (our mark is 40%), and 12 are too large in size; 16 of 18 have the right sign. This missed our marks. A search with twice the effort, from another seed, found a lower form, by over 0.02 J/m², in 0 of 40 bare films that keep their phase. The largest gain was 0.00 J/m², or 0% of their mean surface energy. The records give the forms so found, but a film with no such start may have missed as much."], "members": [{"member": "TiO2", "r²SCAN+rVV10": 1.141, "r²SCAN": 0.888, "PBEsol": 0.776, "LDA": 1.045, "one-shot HSE06": 0.713, "HSE06": 0.726}, {"member": "SnO2", "r²SCAN+rVV10": 1.639, "r²SCAN": 1.411, "PBEsol": 1.237, "LDA": 1.478, "one-shot HSE06": 1.278}], "agreement": {"margin": 0.02, "all methods": {"on_each_member's_sign": {"agree": 2, "disagree": 0}, "on_each_pair's_order": {"agree": 1, "disagree": 0}}, "r²SCAN against r²SCAN+rVV10": {"on_each_member's_sign": {"agree": 2, "disagree": 0}, "on_each_pair's_order": {"agree": 1, "disagree": 0}, "mean_difference": -0.24, "mean_absolute_difference_as_percent_of_the_mean_size": 17.3, "mean_absolute_difference_in_changes_between_members_as_percent_of_their_mean_size": 5.0}, "PBEsol against r²SCAN+rVV10": {"on_each_member's_sign": {"agree": 2, "disagree": 0}, "on_each_pair's_order": {"agree": 1, "disagree": 0}, "mean_difference": -0.383, "mean_absolute_difference_as_percent_of_the_mean_size": 27.6, "mean_absolute_difference_in_changes_between_members_as_percent_of_their_mean_size": 7.4}, "LDA against r²SCAN+rVV10": {"on_each_member's_sign": {"agree": 2, "disagree": 0}, "on_each_pair's_order": {"agree": 1, "disagree": 0}, "mean_difference": -0.129, "mean_absolute_difference_as_percent_of_the_mean_size": 9.2, "mean_absolute_difference_in_changes_between_members_as_percent_of_their_mean_size": 13.1}, "one-shot HSE06 against r²SCAN+rVV10": {"on_each_member's_sign": {"agree": 2, "disagree": 0}, "on_each_pair's_order": {"agree": 1, "disagree": 0}, "mean_difference": -0.395, "mean_absolute_difference_as_percent_of_the_mean_size": 28.4, "mean_absolute_difference_in_changes_between_members_as_percent_of_their_mean_size": 13.5}}}, {"quantity": "the film's energy over the compound's usual crystal, in meV per cation", "methods_and_checks": ["Single points, in VASP unless another code is named, on r²SCAN+rVV10 structures that the learned potential PET-MAD searched, at 0 K with static nuclei. One-shot HSE06 is HSE06's energy and levels on r²SCAN+rVV10's orbitals, without self-consistency. r²SCAN+rVV10's bare surface energies, as means over Wulff shapes, against 17 measured on oxides, nearly all by calorimetry on powders: 28% off on average (our mark is 25%), and 7 are too large in size; the changes between them are 79% off (mark 50%), and 37 of 49 go the right way. This missed our marks. The measurements disagree too: monoclinic ZrO2 has 3.45 J/m² by its heat of solution (Radha et al., 2009), and 1.93 by that of adsorbing water (Drazin and Castro, 2015). r²SCAN+rVV10's shifts of the outer atoms, against 18 from diffraction on TiO2, Al2O3, MgO and ZnO: 64% off on average (our mark is 40%), and 12 are too large in size; 16 of 18 have the right sign. This missed our marks. A search with twice the effort, from another seed, found a lower form, by over 0.02 J/m², in 0 of 40 bare films that keep their phase. The largest gain was 0.00 J/m², or 0% of their mean surface energy. The records give the forms so found, but a film with no such start may have missed as much."], "members": [{"member": "TiO2", "r²SCAN+rVV10": 321.1, "r²SCAN": 249.9, "PBEsol": 218.3, "LDA": 293.9, "one-shot HSE06": 200.6, "HSE06": 204.3}, {"member": "SnO2", "r²SCAN+rVV10": 518.0, "r²SCAN": 446.2, "PBEsol": 391.0, "LDA": 467.2, "one-shot HSE06": 404.0}], "agreement": {"margin": 3.0, "all methods": {"on_each_member's_sign": {"agree": 2, "disagree": 0}, "on_each_pair's_order": {"agree": 1, "disagree": 0}}, "r²SCAN against r²SCAN+rVV10": {"on_each_member's_sign": {"agree": 2, "disagree": 0}, "on_each_pair's_order": {"agree": 1, "disagree": 0}, "mean_difference": -71.5, "mean_absolute_difference_as_percent_of_the_mean_size": 17.0, "mean_absolute_difference_in_changes_between_members_as_percent_of_their_mean_size": 0.3}, "PBEsol against r²SCAN+rVV10": {"on_each_member's_sign": {"agree": 2, "disagree": 0}, "on_each_pair's_order": {"agree": 1, "disagree": 0}, "mean_difference": -115.0, "mean_absolute_difference_as_percent_of_the_mean_size": 27.4, "mean_absolute_difference_in_changes_between_members_as_percent_of_their_mean_size": 12.3}, "LDA against r²SCAN+rVV10": {"on_each_member's_sign": {"agree": 2, "disagree": 0}, "on_each_pair's_order": {"agree": 1, "disagree": 0}, "mean_difference": -39.0, "mean_absolute_difference_as_percent_of_the_mean_size": 9.3, "mean_absolute_difference_in_changes_between_members_as_percent_of_their_mean_size": 12.0}, "one-shot HSE06 against r²SCAN+rVV10": {"on_each_member's_sign": {"agree": 2, "disagree": 0}, "on_each_pair's_order": {"agree": 1, "disagree": 0}, "mean_difference": -117.0, "mean_absolute_difference_as_percent_of_the_mean_size": 27.9, "mean_absolute_difference_in_changes_between_members_as_percent_of_their_mean_size": 3.3}}}, {"quantity": "the film's gap, in eV", "methods_and_checks": ["Single points, in VASP unless another code is named, on r²SCAN+rVV10 structures that the learned potential PET-MAD searched, at 0 K with static nuclei. One-shot HSE06 is HSE06's energy and levels on r²SCAN+rVV10's orbitals, without self-consistency. The crystals' ionisation energies in HSE06, one-shot or self-consistent, against 9 from photoemission on oxides and GaN: 7% off on average (our mark is 10%), and 3 are too large in size; the changes between them are 71% off (mark 50%), and 24 of 27 go the right way. This missed our marks. A search with twice the effort, from another seed, found a lower form, by over 0.02 J/m², in 0 of 40 bare films that keep their phase. The largest gain was 0.00 J/m², or 0% of their mean surface energy. The records give the forms so found, but a film with no such start may have missed as much. One-shot gaps are wider than self-consistent ones by 10% in TiO2, 32% in CeO2, and within 5% of them in our other compounds that had both."], "members": [{"member": "TiO2", "r²SCAN+rVV10": 2.59, "one-shot HSE06": 4.18, "HSE06": 3.77}, {"member": "SnO2", "r²SCAN+rVV10": 2.22, "one-shot HSE06": 3.24}], "agreement": {"margin": 0.05, "all methods": {"on_each_member's_sign": {"agree": 2, "disagree": 0}, "on_each_pair's_order": {"agree": 1, "disagree": 0}}, "one-shot HSE06 against r²SCAN+rVV10": {"on_each_member's_sign": {"agree": 2, "disagree": 0}, "on_each_pair's_order": {"agree": 1, "disagree": 0}, "mean_difference": 1.3, "mean_absolute_difference_as_percent_of_the_mean_size": 54.3, "mean_absolute_difference_in_changes_between_members_as_percent_of_their_mean_size": 154.1}}}, {"quantity": "the crystal's ionisation energy through the film's faces, as their mean, in eV", "methods_and_checks": ["Single points, in VASP unless another code is named, on r²SCAN+rVV10 structures that the learned potential PET-MAD searched, at 0 K with static nuclei. One-shot HSE06 is HSE06's energy and levels on r²SCAN+rVV10's orbitals, without self-consistency. The crystals' ionisation energies in HSE06, one-shot or self-consistent, against 9 from photoemission on oxides and GaN: 7% off on average (our mark is 10%), and 3 are too large in size; the changes between them are 71% off (mark 50%), and 24 of 27 go the right way. This missed our marks. A search with twice the effort, from another seed, found a lower form, by over 0.02 J/m², in 0 of 40 bare films that keep their phase. The largest gain was 0.00 J/m², or 0% of their mean surface energy. The records give the forms so found, but a film with no such start may have missed as much. One-shot gaps are wider than self-consistent ones by 10% in TiO2, 32% in CeO2, and within 5% of them in our other compounds that had both."], "members": [{"member": "TiO2", "r²SCAN+rVV10": 7.74, "one-shot HSE06": 8.43, "HSE06": 8.5}, {"member": "SnO2", "r²SCAN+rVV10": 8.48, "one-shot HSE06": 9.35}], "agreement": {"margin": 0.05, "all methods": {"on_each_member's_sign": {"agree": 2, "disagree": 0}, "on_each_pair's_order": {"agree": 1, "disagree": 0}}, "one-shot HSE06 against r²SCAN+rVV10": {"on_each_member's_sign": {"agree": 2, "disagree": 0}, "on_each_pair's_order": {"agree": 1, "disagree": 0}, "mean_difference": 0.78, "mean_absolute_difference_as_percent_of_the_mean_size": 9.6, "mean_absolute_difference_in_changes_between_members_as_percent_of_their_mean_size": 24.3}}}, {"quantity": "the mean strain of the free lattice, in per cent", "methods_and_checks": ["Single points, in VASP unless another code is named, on r²SCAN+rVV10 structures that the learned potential PET-MAD searched, at 0 K with static nuclei. One-shot HSE06 is HSE06's energy and levels on r²SCAN+rVV10's orbitals, without self-consistency. It hasn't been checked against measurements. A search with twice the effort, from another seed, found a lower form, by over 0.02 J/m², in 0 of 40 bare films that keep their phase. The largest gain was 0.00 J/m², or 0% of their mean surface energy. The records give the forms so found, but a film with no such start may have missed as much."], "members": [{"member": "TiO2", "r²SCAN+rVV10": 0.76}, {"member": "SnO2", "r²SCAN+rVV10": -0.29}]}]}